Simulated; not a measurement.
{"formula": "Cs7Ni4F15", "space_group": "P2_1/c", "property": "magnetic ground state among collinear orders", "method": {"name": "r²SCAN+U (U = 2.4 eV on Ni)", "program": "dft", "known_error": "On oxides and halides with a U in our tests, it told rightly whether a magnet has a net moment or is an antiferromagnet in 158 of 184, missed measured ordered moments by 0.3 μB on average, and gave an order to 10 of 11 that really have none. Its competing phases and elements may have used any of our builds. Put on one zero, their energies agreed within 0.13 meV per atom in nine of ten, but about one magnetic run in fifty ended in another state."}, "notes": ["The moments are spins alone, and a site's is that within a sphere whose radius is about 0.4 of its atom's shortest bond.", "A label such as Ni1 counts that element's sites, in the structure's order.", "In our tests on five chlorides and bromides, the gap in r²SCAN with a U was up to 1.5 eV too narrow. We have tested no fluoride, whose gap may be several eV too narrow."], "caution": "Some of these results are doubtful; see the notes after them.", "values": {"magnetic_order": "antiferromagnetic", "kind_of_order_is_decided_in_this_method": true, "net_moment_μB_per_formula_unit": 0.0, "site_moments_μB": {"Ni1": [1.73, -1.73], "Ni2": [1.73, -1.73], "F2": [0.06, -0.06], "F3": [0.03, -0.03], "F5": [0.06, -0.06], "F6": [0.06, -0.06], "F7": [0.04, -0.04], "F8": [0.04, -0.04]}, "list_of_orders": [{"order": "spins opposed in none of the Ni1–Ni2 pairs at 2.76 Å, all at 4.08 Å, all of the Ni1–Ni1 pairs at 4.09 Å and all of the Ni2–Ni2 pairs at 6.65 Å", "energy_meV_per_magnetic_atom": -16.0}, {"order": "the ground state's order (spins opposed in none of the Ni1–Ni2 pairs at 2.76 Å, all at 4.08 Å, all of the Ni1–Ni1 pairs at 4.09 Å and none of the Ni2–Ni2 pairs at 6.65 Å)", "energy_meV_per_magnetic_atom": -16.0}, {"order": "spins opposed in all of the Ni1–Ni2 pairs at 2.76 Å, all at 4.08 Å, all of the Ni1–Ni1 pairs at 4.09 Å and all of the Ni2–Ni2 pairs at 6.65 Å", "energy_meV_per_magnetic_atom": -14.0}, {"order": "parallel spins", "energy_meV_per_magnetic_atom": 0}]}, "structure": {"cell": {"a": 7.873, "b": 10.876, "c": 11.466, "beta": 92.79}, "sites": [["Cs", "2a", 0, 0, 0], ["Cs", "4e", 0.1625, 0.1542, 0.3036], ["Cs", "4e", 0.3305, 0.0045, 0.6678], ["Cs", "4e", 0.4973, 0.1805, 0.0275], ["Ni", "4e", 0.0768, 0.6623, 0.9296], ["Ni", "4e", 0.2575, 0.6729, 0.7299], ["F", "2c", 0, 0, 0.5], ["F", "4e", 0.0216, 0.6021, 0.7614], ["F", "4e", 0.1478, 0.2357, 0.5554], ["F", "4e", 0.1676, 0.7353, 0.0834], ["F", "4e", 0.1698, 0.691, 0.337], ["F", "4e", 0.3099, 0.5928, 0.8941], ["F", "4e", 0.3308, 0.5272, 0.6439], ["F", "4e", 0.4843, 0.7485, 0.7229]], "relaxed_in": "r²SCAN+U (U = 2.4 eV on Ni)", "starting_structure": "a calculated one from the Materials Project"}, "ground_state": {"method": "r²SCAN+U", "program": "dft", "energy_above_hull_meV_per_atom": 0}, "notes_on_the_results": {"notes": ["By their coarse meshes of k-points, the list's energies can be several meV off.", "Spins are parallel out to 2.76 Å, and opposed in all of the Ni1–Ni2 pairs at 4.08 Å and in all of the Ni1–Ni1 pairs at 4.09 Å. The spins form alternating (111) layers, 1.9 to 3.6 Å apart. The pairs that F bridges at over 140° are Ni–F–Ni at 4.08 Å (174 to 180°), all opposed.", "This is the lowest state found from 54 collinear starts. The list's distances and energies, per Ni, are from rougher runs with fewer k-points, on the structure relaxed from parallel spins. With the full k-points, and relaxed only where that promised a gain, this state lies 16.0 meV per Ni below parallel spins. Relaxing this order promised next to no gain, so its structure is the one to which the parallel start relaxed. The list leaves out further states, from −14.0 up."]}}